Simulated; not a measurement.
{"formula": "W3MoTe6Se2", "space_group": "P-6m2", "property": "refractive index and optical absorption", "method": {"name": "r²SCAN+rVV10 by independent particles, moved to HSE06's gap, without excitons, local fields, phonons or spin–orbit coupling", "program": "dft", "known_error": "In our test on PbTe, whose gap spin–orbit coupling nearly closes, this method falsely made it a solar cell of 28% efficiency."}, "notes": ["Local fields would lower the index and the absorption most for light polarised perpendicular to its layers. In our tests on four layered semiconductors, that index less the one within the layers was 0.2 to 0.6 too high, so a large birefringence may be half the real one, and a small one many times too small or of the wrong sign. If p, d or f levels of W and Te form a band edge, spin–orbit coupling mixes them, which can brighten a weak or forbidden transition, though not one that parity forbids, and can shrink the spread between polarisations.", "The remaining notes are on the crystal's structure and ground state.", "The ground state's two gaps alone don't show whether spin–orbit coupling has inverted the bands.", "With spin–orbit coupling a gap in r²SCAN+rVV10 is usually too narrow, unless the bands are inverted, so it needn't be nearer the real one than the gap without."], "caution": "Some of these results are doubtful; see the notes after them.", "structure": {"cell": {"a": 3.474, "c": 27.927}, "sites": [["W", "1a", 0, 0, 0], ["W", "2h", "1/3", "2/3", 0.2433], ["Mo", "1b", 0, 0, 0.5], ["Te", "2g", 0, 0, 0.178], ["Te", "2g", 0, 0, 0.3087], ["Te", "2h", "1/3", "2/3", 0.4348], ["Se", "2h", "1/3", "2/3", 0.0576]], "relaxed_in": "r²SCAN+rVV10", "starting_structure": "a calculated one from the Alexandria database"}, "values": {"refractive_index_at_long_wavelengths": 3.79, "electronic_permittivity": 14.4, "refractive_index_at_589_nm": 4.41, "refractive_index_at_589_nm_by_polarisation": {"across c": 4.74, "along c": 3.8}, "birefringence_at_long_wavelengths": 0.766, "birefringence_at_589_nm": 0.949, "abbe_number": null, "onset_of_direct_absorption_at_1_per_μm_eV": 1.4, "onset_above_band_gap_eV": 0.77, "onset_of_direct_absorption_at_10_per_μm_eV": 1.69, "direct_absorption_at_589_nm_per_μm": 28, "efficiency_of_an_ideal_solar_cell_0.5_μm_thick_by_direct_absorption_percent": 10.6}, "ground_state": {"method": "r²SCAN+rVV10", "program": "dft", "energy_above_hull_meV_per_atom": 41, "magnetic_order": "none"}, "notes_on_the_results": {"notes": ["Spin–orbit coupling takes much of HSE06's gap, so this spectrum, which lacks it, may be far from the real one.", "Every transition is moved up by 0.24 eV, which makes the least direct gap 0.63 eV, as in HSE06. That is also its band gap.", "The transition across r²SCAN+rVV10's least direct gap, at K, is weak: its Kane energy 2|p|²/m is 0.01 eV, as a mean over polarisations (0.02 across c and 0.00 along c). The first transition at that point whose mean Kane energy is 1 eV or more lies 0.79 eV higher.", "Direct absorption that is under 1 per μm, but can still matter in a thick piece, begins at the least direct gap of 0.63 eV.", "Some polarisation reaches 1 per μm at 1.39 eV, and at 1.70 eV all of them do, a spread of 0.30 eV. By axis, it is first reached at 1.39 eV across c and 1.70 eV along c.", "Up to 8 eV, the mean ε₂, smoothed by 0.1 eV, has peaks of 16 at 2.8 eV and 17 at 4.3 eV.", "Light of 589 nm lies above the direct gap, so the index there is the real part of a complex one, which we haven't tested and which can change fast with the wavelength. The mean index doesn't rise from 656 nm to 486, where it is 4.66 and 4.46, so it has no Abbe number.", "Sunlight (AM1.5G) offers 61.4 mA/cm² above the band gap of 0.63 eV, of which a film 500 nm thick on a mirror, with no reflection at its front, absorbs 34.0. With only the radiative loss of a perfect absorber with that gap, a film's efficiency would be 10.6%.", "Spin–orbit coupling, which is left out, narrows the least direct gap by 0.34 eV, and may move the onsets by as much. A solar cell's efficiency could be far from this one.", "Spin–orbit coupling may invert these bands, which would make this spectrum's edge false.", "The onsets share the error of HSE06's gap. In our tests on 27 semiconductors to which it gave under 1 eV, HSE06 missed the measured gap by 0.2 eV on average.", "The remaining notes are on the crystal's structure and ground state.", "In r²SCAN+rVV10, a gap as narrow as this crystal's is often half the real one, or less."]}, "run_times": {"this_property": ["HSE06 single point with band energies (12 atoms, 64 k-points, bands at 5 k-points): 52 s on 16 vCPUs (AMD EPYC).", "HSE06 single point (12 atoms, 64 k-points): 33 s on 16 vCPUs (AMD EPYC).", "r²SCAN+rVV10 single point with independent-particle optics (12 atoms, 200 k-points, 166 bands, k·p interpolation between the k-points): 2.4 min on 4 vCPUs (AMD EPYC).", "r²SCAN+rVV10 single point with independent-particle optics (12 atoms, 200 k-points, 1 k-point for the optics, 36 empty bands): 88 s on 4 vCPUs (AMD EPYC).", "Together these used 38 vCPU-minutes."]}}